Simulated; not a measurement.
{"property": "core-level binding energies and their shifts (XPS)", "surface": "β-Si₃N₄(0001) with 6.0 NH₂ and 6.0 NH per nm²", "species": "What this step leaves on the surface.", "step": "First ligand exchange, on β-Si₃N₄(0001) with 6.0 NH₂ and 6.0 NH per nm²: B₂H₆ binds at N–H and loses H as H₂", "equation": "N–H* + B₂H₆ → N–B₂H₅* + H₂", "notation": "A star marks what is bound to the surface.", "molecules": ["B₂H₆, diborane", "H₂, hydrogen"], "structure_from": "r²SCAN+rVV10 in our DFT code relaxed it, after a search with a learned potential. In that functional the step's energy is -1.26 eV, where a negative one is downhill. That doesn't show that the step occurs, and the product may have lower forms.", "series": ["Core levels after a step on several surfaces: B₂H₆ binds at X–H and loses H as H₂, changing the surface", "Core levels after a step on β-Si₃N₄(0001) with 6.0 NH₂ and 6.0 NH per nm²: a precursor of B binds at N–H and loses H as H₂, changing the rest of the precursor"], "slab": "The slab was cut from the bulk crystal, with five atomic planes. Its lowest layers are held at the bulk's places, and their cut bonds are capped with H. Its top was annealed with the learned potential PET-MAD-S 1.6, and r²SCAN+rVV10 then chose among several forms. Here its cell has 45 Si, 69 N, 49 H and 2 B in all, on 1.50 nm², which makes 0.67 of the added species per nm². The crystal's own narrow channels run straight through the slab, to its held back.", "definition": "A binding energy is the energy that takes one electron out of that atom's core shell, with the other electrons relaxed and the nuclei held, as in the main line of an X-ray photoelectron spectrum (XPS). It counts from the clean face's vacuum level, with the substrate's own lines held where they are on the clean face, as spectra are aligned in practice. A measured spectrum counts from the sample's Fermi level, and so lies several eV lower, so it's the distances between the lines here, the substrate's included, that compare with one. A shift is this line less the other, so that a positive one is a higher binding energy. Its initial-state part is the change in the depth of the shell's Kohn–Sham level without a hole, and its final-state part is the rest, which is negative where the hole is better screened. Satellites, multiplets and vibrations are left out.", "method": "Plane-wave PAW DFT in VASP 6.6.1, in r²SCAN, HSE06 and PBEsol, all on that one structure, with a cutoff of 450 eV, real-space projectors, Gaussian smearing of 0.05 eV, the Γ point, and the Coulomb kernel cut off across the vacuum. The PAW files are Si_GW, N_GW, H and B. Each energy is the difference of two self-consistent total energies, with and without the hole (ΔSCF). The hole is spherical and has no spin, and the rest of the core is frozen. The runs have no spin. The electron leaves the slab. Our own classical correction turns the thin slab, with a hole in every cell, into a thick solid with one hole. It treats the hole as a charge in a layered dielectric (after Komsa and Pasquarello, Phys. Rev. Lett. 110, 095505, 2013), whose permittivity is the slab's own answer to a field in r²SCAN. With a hole the bands' fillings are held, with few or no empty bands, so VASP's warnings of too few bands and of their order are expected. The energy is minimised until a step gains under 3 meV, or for at most 16 steps (twice, if those still gain over 30), in PBEsol from the ground state's orbitals, and then in each other functional from the last one's. That aims at the state which grows out of the ground state, though where the hole pulls an empty level down, electrons can drift into it. Charges are Bader's, from critic2, and count the hole's own. They're only a rough guide to a shift, since a hole makes its atom's basin swell, and the border between two atoms of one element moves easily. So a species' gain of Bader electrons overstates what the hole draws from the slab, most of all where its atom is bonded to the surface. A bond here is a distance within about 0.4 Å of the sum of two covalent radii.", "scale": "The calculation gives only differences, so each functional is made to match one measured line of each element, which no shift depends on: B 1s at 199.98 eV in BCl3 gas (as given by Beach, 1985); N 1s at 405.52 eV in NH3 gas (as given by Jana and Herbert, 2023); Si 2p3/2 at 107.1 eV in SiH4 gas (our estimate from the 107.3 eV that Ozaki et al., 2016 give for Si 2p, which we take for the doublet's centre).", "known_errors": "Our lab check was on OH, water and small molecules on oxides, half of them on TiO₂. r²SCAN missed 14 measured shifts between two lines of one element in one sample by 0.30 eV on average, or 11% of their mean size (HSE06 by 0.31 eV and PBEsol by 0.29 eV), and by 1.1 at most, and had the right sign in 14 of the 14 of 0.2 eV or more. It missed 4 distances between lines of unlike elements by 0.34 eV on average, or 0.16% (HSE06 by 0.26 eV and PBEsol by 0.53 eV), and by 0.5 at most. That met our own marks. It had no case like this one, with such a species on this sort of substrate, so these values' errors may be larger. On the molecules by which we chose the PAW files, r²SCAN's shifts differed on average from those of all-electron PySCF, whose whole core relaxes, by 0.10 eV for B (3%; 5 molecules; 0.12 eV in the final-state part alone), 0.04 eV for N (1%; 8 molecules; 0.02 eV in the final-state part alone) and 0.18 eV for Si (7%; 6 molecules; 0.11 eV in the final-state part alone). In tests on a few insulators and semiconductors, a line moved by 0.03 eV on average and 0.16 at most with the holes twice as far apart, at the same coverage (21 holes, in PBEsol); by 0.03 eV on average and 0.10 at most with a thicker slab (9 holes, in PBEsol); by 0.01 eV on average and 0.08 at most with a finer k-mesh (15 holes, in PBEsol); by 0.03 eV on average and 0.13 at most with a cutoff of 600 eV and exact projectors (9 holes, in r²SCAN). Between our thin slabs of one compound, the distance of the substrate's own lines from each other varies by up to about 0.4 eV (0.7 in SrTiO₃). No shift of a surface species from a free molecule was checked against measurements, and such a one also has the error of the face's vacuum level. The lines are for this coverage, and include the field of the species in the other cells. In three PBEsol tests outside metals, a quarter of the coverage moved a line by 0.14 to 0.37 eV, or 14 to 27% of the species' change to the vacuum level. A line also depends on its structure: bonds 0.02 Å shorter moved one molecule's Hf 4f by 0.22 eV.", "doubts_on_the_structure": ["Each line's atom is described by its bonds in the structure that was used."], "substrate": {"about": "Its own lines are of a hole on one atom near the clean slab's middle, which is only 4 Å under its outermost atoms, moved by their initial-state shifts to the mean of that element's atoms there.", "binding_energy_eV": {"Si 2p3/2": {"r²SCAN": 104.67, "HSE06": 104.68, "PBEsol": 104.55}, "N 1s": {"r²SCAN": 400.42, "HSE06": 400.44, "PBEsol": 400.55}}, "standard_deviation_of_those_atoms'_levels_in_r²SCAN_eV": {"Si": 0.05, "N": 0.1}, "electronic_permittivity_in_the_slab's_middle_in_r²SCAN": 4.1, "change_of_the_vacuum_level_from_the_clean_face's_in_r²SCAN_eV": 0.54}, "lines": [{"line": "B 1s", "atom": "B1", "which_is": "B in B2H5, bonded to 3 H and B, and to N of the surface", "atoms_like_it_with_itself": 2, "bond_lengths_ang": {"H": [1.2, 1.2, 1.34], "B": [1.87], "surface N": [1.55]}, "height_over_the_clean_face's_outermost_heavy_atom_ang": 1.3, "binding_energy_eV": {"r²SCAN": 193.67, "HSE06": 193.5, "PBEsol": 193.83}, "shifts": [{"from": "free B2H6's B bonded to 4 H and B", "eV": {"r²SCAN": -3.13, "HSE06": -3.14, "PBEsol": -3.18}, "initial-state_part_in_r²SCAN_eV": -1.54, "final-state_part_in_r²SCAN_eV": -1.59}], "in_r²SCAN": {"bader_charge_without_and_with_the_hole_e": [1.9, 0.24], "species'_gain_of_bader_electrons_with_the_hole": 0.57, "correction_for_the_hole's_images_already_included_eV": 2.25}}, {"line": "N 1s", "atom": "N2", "which_is": "surface N bonded to H and Si, and to 2 B of the species", "atoms_like_it_with_itself": 1, "bond_lengths_ang": {"H": [1.03], "Si": [1.78], "species B": [1.54, 1.55]}, "hydrogen_bonds": ["donated to N, 1.84 Å from the H"], "height_over_the_clean_face's_outermost_heavy_atom_ang": 0.0, "binding_energy_eV": {"r²SCAN": 402.67, "HSE06": 402.7, "PBEsol": 402.74}, "shifts": [{"from": "the substrate's own line", "eV": {"r²SCAN": 2.25, "HSE06": 2.27, "PBEsol": 2.19}, "initial-state_part_in_r²SCAN_eV": 1.6, "final-state_part_in_r²SCAN_eV": 0.65}], "in_r²SCAN": {"bader_charge_without_and_with_the_hole_e": [-2.06, -1.65], "correction_for_the_hole's_images_already_included_eV": 2.12}}], "agreement_of_the_functionals": {"shifts_whose_sign_they_agree_on": 2, "shifts_whose_sign_they_disagree_on": 0, "their_mean_span": "0.06 eV, or 2% of the shifts' mean size"}, "clean_face's_top_atoms'_binding_energies_in_r²SCAN_eV": ["N bonded to 2 H and Si, 0.0 Å deep: 402.16", "N bonded to H and 2 Si, 1.5 Å deep: 400.95", "N bonded to 3 Si, 1.2 Å deep: 400.59", "N bonded to 3 Si, 2.9 Å deep: 400.64"], "structure": {"about": "In Å, with z along the outward normal. The atoms with lines are numbered, and the rest of the species and the slab's nearest atoms follow.", "cell_ang": [[13.158, 0.0, 0.0], [-6.579, 11.395, 0.0], [0.0, 0.0, 21.0]], "atoms": ["B1 0.00 0.00 0.00", "N2 0.79 -0.24 -1.31", "H -0.48 1.09 0.12", "H -0.63 -0.95 0.38", "B 1.86 -0.11 -0.20", "H 2.45 -1.12 0.04", "H 1.03 0.02 0.85", "H 2.47 0.92 -0.17", "H 0.71 -1.21 -1.63", "Si 0.46 0.76 -2.75", "H 3.34 0.37 -2.03", "H 2.85 3.12 -0.47", "H -0.49 3.26 -0.48", "H -2.36 -0.16 -1.12", "H -1.58 1.60 -2.12", "H 1.94 -2.69 -2.17", "N -1.23 0.95 -2.81", "N 1.14 -2.56 -2.80", "H 5.10 0.62 -1.08", "N 3.50 0.98 -2.83", "N 1.13 2.32 -2.55", "N 0.89 -0.11 -4.18", "N 3.28 3.46 -1.32", "H -1.56 -3.21 -1.19", "N -0.92 3.62 -1.32", "Si 2.84 2.55 -2.72", "N -3.33 -0.34 -1.32", "H -3.81 -0.63 -0.48", "Si 1.62 -1.68 -4.20", "H -0.40 -4.16 -0.47", "H 2.80 -4.40 -0.48", "N 3.27 -4.15 -1.33"]}, "run_times": ["the ground state of a slab in VASP, in PBEsol and then r²SCAN and then HSE06, with its answer to a field (165 atoms): 1,191 s on 16 vCPUs (AMD EPYC).", "a core hole of a slab in VASP, in PBEsol and then r²SCAN and then HSE06, 2 runs (165 atoms): 825 to 1,142 s each on 16 vCPUs (AMD EPYC)."]}